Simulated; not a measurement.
{"formula": "Y2Co(SO4)2(TeO3)2", "space_group": "P-1", "property": "band gap", "method": {"name": "HSE06, without phonons or spin–orbit coupling, but for the values that name the coupling", "program": "dft", "known_error": "In our tests on 44 magnetic insulators of 3d metals, HSE06 missed the measured gap, mostly an edge of absorption, by 0.7 eV on average, and was usually too wide."}, "notes": ["The least direct gap is taken within one spin.", "Excitations within a partly filled d shell can absorb light far below this gap.", "That is with the moments along c, and is only an estimate, since a magnet's band edges may be other states in the two methods.", "Coordinates of k are in the reciprocal axes of the conventional cell.", "The remaining notes are on the crystal's structure and ground state.", "A crystal with this formula and space group has been made, but this one began from another, predicted structure, and needn't have the same arrangement of atoms.", "r²SCAN+U can choose the wrong magnetic order, or give one to a crystal that really has none."], "caution": "The crystal's structure or ground state is in some doubt; see the notes after the results.", "structure": {"cell": {"a": 5.449, "b": 8.075, "c": 8.086, "alpha": 112.87, "beta": 96.01, "gamma": 107.41}, "sites": [["Y", "2i", 0.3409, 0.473, 0.2648], ["Co", "1a", 0, 0, 0], ["Te", "2i", 0.3719, 0.8515, 0.7365], ["S", "2i", 0.0788, 0.2689, 0.7788], ["O", "2i", 0.0418, 0.9186, 0.2162], ["O", "2i", 0.0547, 0.762, 0.8015], ["O", "2i", 0.1317, 0.6931, 0.3142], ["O", "2i", 0.2075, 0.4272, 0.9678], ["O", "2i", 0.2845, 0.2611, 0.673], ["O", "2i", 0.3697, 0.6089, 0.5737], ["O", "2i", 0.4018, 0.1625, 0.0788]], "relaxed_in": "r²SCAN+U (U = 2.3 eV on Co)", "starting_structure": "a calculated one from the Alexandria database"}, "values": {"band_gap_eV": 4.59, "gap_type": "indirect", "valence_top_at": "zone-boundary point k = (0.5, −0.5, 0.5)", "conduction_bottom_at": "Γ", "least_direct_gap_eV": 4.73, "least_direct_gap_at": "Γ", "band_gap_with_spin_orbit_eV": 4.57, "sizes_of_the_largest_moments_within_atomic_spheres_μB": {"Co": 2.63}}, "ground_state": {"method": "r²SCAN+U", "program": "dft", "energy_above_hull_meV_per_atom": 0, "band_gap_eV": 3.58, "band_gap_with_spin_orbit_eV": 3.57, "magnetic_order": "ferromagnetic", "kind_of_order_is_decided_in_this_method": false}, "notes_on_the_results": {"notes": ["Both edges belong to the minority spin.", "The gap with spin–orbit coupling is HSE06's, less the 0.02 eV that the coupling takes from the gap in r²SCAN+U on this structure.", "The remaining notes are on the crystal's structure and ground state.", "The magnetic order is undecided, since the lowest states are too close to rank with confidence.", "The gap depends on the order: in r²SCAN+U and on the same k-points, another state, with opposed spins and no net moment, has a gap that is 0.11 eV wider."]}, "run_times": {"this_property": ["HSE06 single point with band energies (21 atoms, 24 k-points, bands at 7 k-points, spin-polarised): 69 s on 16 vCPUs (AMD EPYC)."]}}